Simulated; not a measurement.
{"formula": "K2Mo2O7", "space_group": "P-1", "property": "the electronic and static permittivities, Born charges and optical vibrations at Γ", "method": {"name": "the dielectric response, starting from the crystal as relaxed in PBEsol", "program": "our DFT code", "run_in": "PBEsol", "as_run": ["Our DFT code calculated the response to a field and the vibrations at Γ by perturbation theory in PBEsol, for the relaxed crystal."], "by_quantity": ["birefringence: PBEsol, of the electrons alone, at long wavelengths; in size", "refractive index: PBEsol, of the electrons alone, at long wavelengths"], "in_general": "Perturbation theory gives the electronic permittivity and, except in most magnets, the Born charges. Where it can't take the ground state's functional, another stands in. Harmonic vibrations give the ions' part. Against measurements, r²SCAN's electronic permittivity was typically 5% off (HSE06's 2%), at worst 31% high or 66% low, and the top frequency 3%. Across 120 crystals, r²SCAN's static permittivity was typically 4% off below 20, and 21% above. Our DFT code gives the electrons' response and force constants. A repeat uses VASP. Our own scripts take slopes where runs give only forces or Berry phases, impose symmetry and sum rules, find the modes, and apply Gonze and Lee's formulas."}, "notes": ["Our DFT code calculated the response to a field and the vibrations at Γ by perturbation theory in PBEsol, for the relaxed crystal."], "values": {"electronic_permittivity": 3.36, "static_permittivity": 11.9, "refractive_index": 1.834, "birefringence": 0.248, "lowest_optical_vibration_at_Γ_in_cm⁻¹": 44, "highest_vibration_at_Γ_without_the_longitudinal_shift_in_cm⁻¹": 933, "highest_vibration_at_Γ_with_the_longitudinal_shift_in_cm⁻¹": 939}, "structure": {"cell": {"a": 6.966, "b": 7.229, "c": 7.553, "alpha": 82.13, "beta": 67.65, "gamma": 85.13}, "sites": [["K", "2i", 0.1961, 0.3398, 0.3454], ["K", "2i", 0.2591, 0.8799, 0.064], ["Mo", "2i", 0.2494, 0.414, 0.8114], ["Mo", "2i", 0.3284, 0.8503, 0.555], ["O", "2i", 0.0169, 0.5867, 0.1446], ["O", "2i", 0.1184, 0.9627, 0.7164], ["O", "2i", 0.213, 0.71, 0.4552], ["O", "2i", 0.3204, 0.2697, 0.9836], ["O", "2i", 0.3524, 0.6495, 0.7667], ["O", "2i", 0.3774, 0.3143, 0.5953], ["O", "2i", 0.443, 0.0336, 0.3589]], "relaxed_in": "PBEsol", "starting_structure": "a measured one from the Crystallography Open Database"}, "notes_on_the_results": {"notes": ["Electronic permittivity ε∞, with the ions held: principal values of 2.87, 3.45 and 3.77, with a mean of 3.36. Well below the gap and above the vibrations, the mean gives a refractive index of 1.834, and the birefringence is 0.248.", "Born charges in e, as means over directions, with their range over an element's sites: K +1.32 to +1.38, Mo +4.06 to +4.90, O −2.09 to −1.43.", "Static permittivity, with the ions free and the cell held: principal values of 7.30, 12.3 and 16.1, with a mean of 11.9. Of the 8.54 that the ions add to the mean, 1.53 comes from the vibration at 74 cm⁻¹ (kinetic energy 64% K, 23% O and 13% Mo), 1.44 from that at 96 cm⁻¹ (45% K, 40% O and 15% Mo) and 1.00 from that at 68 cm⁻¹ (58% K, 30% O and 12% Mo). The polar vibrations' mean frequency, weighted by what each adds and taken over inverse squares, is 101 cm⁻¹.", "Optical vibrations at Γ, without the longitudinal shift, run from 44 to 933 cm⁻¹, and number 63. The lowest one's kinetic energy is 40% O, 40% K and 20% Mo, and the highest one's 91% O. With the field that a long polar wave brings, the highest frequency in any direction is 939 cm⁻¹."]}, "run_times": {"this_calculation": ["Our DFT code, PBEsol DFPT Γ-point phonons, permittivity and Born charges with their ground state (22 atoms, 36 k-points, further k-points of its own for the field's response): 2.5 min on 16 vCPUs (Intel Xeon)."]}}